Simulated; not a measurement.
{"formula": "Li2CaPaSe4", "space_group": "I-4m2", "property": "orbital make-up of the electronic states", "method": {"name": "r²SCAN, with Löwdin's projections of the states", "program": "our DFT code", "known_error": "In our tests on 61 crystals, our DFT code and VASP agreed within 0.05 eV on a centre and 1 point on a share nine times in ten, but another choice of orbitals often changes a share by 10 to 60% of itself, and typically moves a centre by 0.1 eV, or by 0.3 for an early metal's d and 0.7 for a metal's p."}, "notes": ["Our DFT code projects the states on free atoms' orbitals, made orthogonal by Löwdin's method, and our own script averages over energy, so counts and shares are approximate.", "A shell's centre is the mean energy of the middle 80% of its filled states, over all its element's atoms, and its marks are the means around their 10% and 90% points. Its count includes its share of the bonds, so a formally empty shell has one too.", "Energies are from the valence-band top, and states are counted down to −12 eV, or −17 for Pa 6d and Se 4p. A shell may have gaps between its marks, so its centre is a mean and needn't be a level. Weight in a distant band can pull a mark far out, and the centre too.", "In reality the 5f states of Pa are much changed by spin–orbit coupling and by correlation, which are left out, so their figures are only a rough guide.", "The shares of the highest filled and the lowest empty state are means over any states that are degenerate with them. Those within 0.3 eV can differ, since a flatter band nearby can outweigh that state.", "The rest of the states lies in shells that aren't named, such as most elements' outer s, or in no orbital, as between the atoms. Most metals' empty p shells aren't projected on, so their neighbours' counts and shares take in part of that weight.", "The empty d shell of Ca is projected on for the shares, and not for the counts.", "The d shells of Ca and Pa are wide enough to take in part of the neighbours' states, so their weight in the filled states can be too high.", "These states are calculated without spin–orbit coupling, which would split Se 4p.", "The remaining notes are on the crystal's structure and ground state.", "Few compounds of Pa have been made, so a missing competing phase is likelier than usual.", "A partly filled 5f shell has several states in r²SCAN, and a calculation can end in one that is up to 0.1 eV per atom above the lowest, with another gap and another ranking of the magnetic orders.", "r²SCAN puts the filled 5f levels of protactinium too high and the empty ones too low, so the real gap may be much wider than r²SCAN's.", "With spin–orbit coupling a gap in r²SCAN is usually too narrow, so it needn't be nearer the real one than the gap without.", "r²SCAN can choose the wrong magnetic order, or give one to a crystal that really has none."], "caution": "The crystal's structure or ground state is in some doubt; see the notes after the results.", "structure": {"cell": {"a": 5.776, "c": 11.678}, "sites": [["Li", "2a", 0, 0, 0], ["Li", "2c", 0, 0.5, 0.25], ["Ca", "2b", 0, 0, 0.5], ["Pa", "2d", 0, 0.5, 0.75], ["Se", "4e", 0, 0, 0.2475], ["Se", "4f", 0, 0.5, 0.5092]], "relaxed_in": "r²SCAN", "starting_structure": "a calculated one from the Alexandria database"}, "values": {"filled_shells": {"Pa 6d": {"electrons_per_atom": 2.5, "centre_eV": null, "lower_mark_eV": null, "upper_mark_eV": -2.6}, "Pa 5f": {"electrons_per_atom": 1.9, "centre_eV": -1.02, "lower_mark_eV": -3.0, "upper_mark_eV": 0.0}, "Se 4p": {"electrons_per_atom": 4.9, "centre_eV": -2.95, "lower_mark_eV": -4.3, "upper_mark_eV": -1.8}}, "shares_within_0.3_eV_of_the_valence_band_top_percent": {"Pa 5f": 99}, "shares_within_0.3_eV_of_the_conduction_band_bottom_percent": {"Pa 5f": 75, "Pa 6d": 13, "Se 4p": 4, "Ca 3d": 3, "the rest": 4}, "shares_of_the_highest_filled_state_percent": {"Pa 5f": 99}, "shares_of_the_lowest_empty_state_percent": {"Pa 6d": 87, "Ca 3d": 9, "the rest": 4}}, "ground_state": {"method": "r²SCAN", "program": "our DFT code", "energy_above_hull_meV_per_atom": 21, "magnetic_order": "antiferromagnetic"}, "notes_on_the_results": {"notes": ["Part of Pa 6d lies far down, among the s bands, which pull its lower mark down to −13.1 eV, and can pull its centre too, which comes out at −4.90 eV, so neither is given as a value.", "The remaining notes are on the crystal's structure and ground state.", "The ground state's moments on protactinium are the spins alone, without the orbital moments that spin–orbit coupling brings. The real moments on protactinium, and their order, may be quite different, or they may vanish.", "The ground state's band edges weren't searched for again with spin–orbit coupling, so its gap with that may be too wide."]}, "run_times": {"this_property": ["Our DFT code, r²SCAN single point with density of states, 2 runs (32 atoms, 45 k-points, 288-point k-mesh for the density of states, spin-polarised): 12 to 43 min each on 16 vCPUs.", "Of these, the runs added for the analysis of the shells (methods run: r²SCAN) used 11 vCPU-hours.", "Of these, the runs added for the analysis of the band edges (methods run: r²SCAN) used 3.1 vCPU-hours.", "A calculation may also rest on runs that weren't added for it."]}}